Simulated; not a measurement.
{"material": "amorphous Zn₃₅Si₃₀W₂₀Sn₁₅ oxide", "nominal_atomic_percent": {"O": 64.91, "Si": 10.53, "Sn": 5.26, "W": 7.02, "Zn": 12.28}, "how_its_cells_were_made": "The learned potential PET-MAD-S 1.6 cooled 6 melts of about 99 atoms (starting temperature 3500 to 4300 K) at 77 to 95 K/ps, with its pressure corrected to DFT's, to 45% of their starting temperature, and then to 300 K in a few ps. VASP, in r²SCAN+rVV10 without spin, then relaxed each glass's atoms and volume at 0 K. Springs kept the hot anions from pairing. So fast a quench leaves more disorder than a real glass has, and the composition may really crystallise or unmix.", "cell": "Number 4 of 6. One cell's values scatter about the glass's.", "atoms_in_the_cell": {"O": 65, "Si": 10, "Sn": 6, "W": 7, "Zn": 12}, "structure": {"method": "A learned potential's quench, last relaxed in r²SCAN+rVV10 by our DFT code.", "cubic_cell_side_angstrom": 11.234, "positions_angstrom": {"O": [[7.29, 10.7, 4.05], [5.74, 8.89, 1.49], [6.62, 3.08, 2.87], [7.84, 5.29, 3.61], [1.39, 0.5, 6.69], [11.09, 2.93, 10.87], [11.02, 9.96, 7.85], [1.97, 1.16, 0.82], [1.54, 3.34, 6.48], [2.85, 7.55, 8.14], [0.2, 8.92, 0.64], [5.04, 9.51, 7.9], [7.55, 7.94, 7.8], [0.63, 10.58, 2.68], [3.6, 8.01, 10.5], [1.82, 9.12, 6.44], [10.39, 6.06, 1.9], [4.62, 10.1, 5.22], [0.78, 6.61, 6.82], [6.55, 8.72, 10.18], [5.27, 4.71, 4.3], [8.52, 6.03, 6.25], [10.82, 5.99, 4.44], [8.87, 10.42, 8.77], [3.16, 7.01, 5.59], [0.82, 7.87, 2.94], [2.15, 5.3, 9.3], [3.65, 11.08, 10.7], [5.81, 6.62, 6.31], [9.89, 1.04, 6.99], [2.09, 10.37, 8.87], [8.84, 9.87, 6.21], [8.67, 1.51, 10.58], [4.98, 0.12, 2.61], [0.64, 7.84, 9.59], [8.79, 8.51, 3.93], [6.79, 0.02, 7.07], [8.54, 4.2, 0.25], [9.39, 3.67, 8.58], [9.99, 1.22, 2.12], [5.6, 4.5, 10.91], [6.0, 1.9, 0.55], [7.29, 3.42, 5.49], [9.88, 11.0, 4.28], [10.62, 5.65, 10.32], [2.19, 6.31, 0.53], [1.55, 5.32, 2.86], [7.18, 5.15, 8.03], [4.29, 3.83, 8.32], [2.18, 2.03, 9.37], [3.84, 6.59, 2.54], [9.17, 8.3, 10.54], [6.33, 0.04, 9.72], [8.22, 10.06, 1.1], [0.49, 1.57, 4.12], [5.16, 6.36, 9.01], [3.53, 4.1, 1.56], [3.99, 0.99, 7.4], [2.67, 9.4, 1.78], [5.97, 7.89, 3.99], [10.25, 3.61, 5.87], [6.68, 2.86, 9.06], [0.13, 0.05, 10.35], [7.86, 7.04, 1.16], [5.46, 1.49, 5.12]], "Si": [[8.71, 9.95, 4.56], [9.61, 10.74, 7.33], [1.37, 10.32, 7.4], [2.05, 7.51, 6.68], [7.23, 6.57, 7.09], [1.06, 9.18, 2.02], [10.87, 0.52, 3.24], [6.79, 4.15, 4.11], [2.8, 5.46, 1.85], [0.28, 6.32, 3.05]], "Sn": [[8.6, 4.04, 6.79], [5.64, 9.7, 3.45], [10.63, 9.46, 9.95], [0.19, 1.95, 6.0], [4.68, 6.54, 4.46], [6.97, 9.72, 8.47]], "W": [[9.88, 4.07, 10.3], [7.38, 8.65, 0.55], [5.16, 0.24, 6.3], [6.93, 1.6, 10.32], [5.59, 4.65, 9.16], [2.16, 6.89, 9.92], [2.01, 0.62, 10.36]], "Zn": [[8.53, 5.32, 1.84], [5.28, 3.53, 1.43], [0.49, 4.98, 5.96], [9.02, 6.74, 4.47], [3.96, 8.05, 1.18], [4.72, 7.62, 7.57], [3.94, 9.62, 9.46], [10.31, 7.18, 0.4], [6.4, 1.27, 3.36], [2.9, 2.67, 7.61], [3.4, 11.23, 1.61], [10.33, 1.25, 0.36]]}}, "density": {"method": "The volume that VASP's r²SCAN+rVV10 gave after the learned potential's quench.", "known_error": "It was 4% from the measured density (root mean square) in 45 oxide glasses and dense films.", "g_per_cm3": 4.81}, "thermal_conductivity": {"method": "Calculated by the harmonic theory of Allen and Feldman, in r²SCAN+rVV10 without spin, by our plane-wave PAW DFT code. That relaxed the cell's atoms again at its volume, to 0.003 eV/Å, and found its force constants by perturbation theory, at 500 eV and Γ. They were interpolated to 4×4×4 wavevectors, with the long-ranged forces of the Born charges. A mode's diffusivity sums its couplings to the others by the heat flux, and we gave that sum's delta function a Gaussian's standard deviation of 1.1 meV, which is four spacings of the lower half of the modes. The modes have Bose–Einstein statistics, and the structure is frozen at every temperature. Anharmonicity, the long free paths of sound waves, any electrons' heat and a film's interfaces are left out.", "known_error": "It usually reads low, and it failed its check on films. For about 55 bulk oxide glasses at room temperature, it gave a median 0.8 of the measured value, and 0.65 to 1.1 for eight in ten. About a quarter of those were measured as diffusivities, which we multiplied by our own heat capacities. For 19 oxide and nitride films the median was 0.8 too, but that range was 0.5 to 1.6, and it predicted the changes between one laboratory's films no better than assuming none. In–Zn and In–Ga–Zn oxides read 0.45 to 0.75, and no oxide of Hf or Zr could be checked. Other temperatures are nearly unchecked, and the cold values can be much lower still, as Si₃N₄'s was at 100 K.", "at_300_k_w_per_m_k": 0.539, "along_x_y_and_z_at_300_k_w_per_m_k": [0.532, 0.507, 0.579], "by_temperature_w_per_m_k": {"100 K": 0.338, "150 K": 0.423, "200 K": 0.475, "250 K": 0.512, "300 K": 0.539, "400 K": 0.576, "500 K": 0.599, "600 K": 0.613}}, "dielectric_response": {"method": "Perturbation theory in r²SCAN+rVV10 by our DFT code, on a shifted 2×2×2 mesh, with the ions' part from the harmonic modes at Γ. One soft mode can dominate that part in a cell.", "known_error": "These weren't themselves checked against measurements. In 356 oxide cells both constants were a median 2% above those of a method in VASP, whose static constant erred by about 25% against measured oxides. That one was 1.6 to 1.8 times too high for five of nine films with much La or Zr, and only 0.4 to 0.6 of the four highest measured constants, those of Nb₂O₅, SrTa₂O₆, LaLuO₃ and a bismuth borate.", "electronic_dielectric_constant": 3.12, "static_dielectric_constant": 8.87, "mean_born_charges_e": {"O": -1.76, "Si": 3.32, "Sn": 4.02, "W": 4.39, "Zn": 2.2}}, "run_times": ["r²SCAN+rVV10 relaxation, perturbation theory with a field and Allen–Feldman sums in our DFT code (100 atoms): 689 s on 16 vCPUs (AMD EPYC)."]}